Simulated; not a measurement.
{"formula": "La8O5N3", "space_group": "R-3m", "property": "electric field gradients and quadrupole couplings", "method": {"name": "r²SCAN", "program": "dft", "known_error": "In our tests on 74 crystals, 83 quadrupole couplings of various elements lay typically 10% from the measured ones, and within 25% four times in five, though small ones can be far off."}, "notes": ["The gradients are for atoms at rest. Vzz is the tensor's principal value of largest size. A coupling is the size of eQVzz/h, for the isotope's tabulated quadrupole moment Q (Stone, IAEA, INDC(NDS)-0833, 2021). A site's number counts its element's sites in the structure's order."], "structure": {"cell": {"a": 7.356, "c": 18.014}, "sites": [["La", "6c", 0, 0, 0.2513], ["La", "18h", 0.1653, 0.8347, 0.5847], ["O", "3a", 0, 0, 0], ["O", "3b", 0, 0, 0.5], ["O", "9d", 0.5, 0, 0.5], ["N", "9e", 0.5, 0, 0]], "relaxed_in": "r²SCAN", "starting_structure": "a guess, made by putting other elements into another crystal's structure, and relaxing or resizing it with learned potentials"}, "values": {"sites": {"La1": {"Vzz_1e21_V_per_m2": 0.82, "asymmetry": 0.0, "isotope": "139La", "quadrupole_coupling_size_MHz": 4.08, "highest_NQR_line_MHz": 0.875}, "La2": {"Vzz_1e21_V_per_m2": 6.81, "asymmetry": 0.13, "isotope": "139La", "quadrupole_coupling_size_MHz": 33.9, "highest_NQR_line_MHz": 7.26}, "O1": {"Vzz_1e21_V_per_m2": 0.23, "asymmetry": 0.0, "isotope": "17O", "quadrupole_coupling_size_MHz": 0.144, "highest_NQR_line_MHz": 0.043}, "O2": {"Vzz_1e21_V_per_m2": -0.2, "asymmetry": 0.0, "isotope": "17O", "quadrupole_coupling_size_MHz": 0.125, "highest_NQR_line_MHz": 0.037}, "O3": {"Vzz_1e21_V_per_m2": -0.38, "asymmetry": 0.2, "isotope": "17O", "quadrupole_coupling_size_MHz": 0.235, "highest_NQR_line_MHz": 0.07}, "N": {"Vzz_1e21_V_per_m2": -0.2, "asymmetry": 0.35, "Vzz_axis": "at 73° to its shortest bond (to La)", "isotope": "14N", "quadrupole_coupling_size_MHz": 0.099, "highest_NQR_line_MHz": 0.083}}}, "ground_state": {"method": "r²SCAN", "program": "dft", "energy_above_hull_meV_per_atom": 1, "magnetic_order": "none"}, "notes_on_the_results": {"notes": ["By Löwdin's projections, N's p orbital along the axis of Vzz holds 1.37 electrons, and the two across it 1.37 each on average. These counts move charge from anions to cations, so they compare only between sites with like neighbours, and to about 0.03 electron. In our tests an imbalance of under 0.2 electron followed the gradient poorly.", "At La1, La2, O1, O2 and O3, a coarser mesh of k-points may change the gradient by up to a quarter, or by 0.04 × 10²¹ V/m² where it is small."]}, "run_times": {"this_property": ["r²SCAN single point with electric field gradients, 2 runs (16 atoms): 8 s (7×7×7 k-mesh) and 13 s (9×9×9 k-mesh) on 16 vCPUs (AMD EPYC).", "r²SCAN single point (16 atoms, 7×7×7 k-mesh): 12 s on 16 vCPUs (AMD EPYC).", "Together these used 8.8 vCPU-minutes."]}}